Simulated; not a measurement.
{"formula": "Ca3Ru2O7", "space_group": "Cmc2_1", "property": "vacancy", "of": {"defect": "O vacancy", "site": ["O", "8b", 0.1169, 0.4504, 0.8542], "charge": 0}, "method": {"name": "r²SCAN supercell, relaxed in a fixed cell", "program": "dft", "known_error": "In 25 pure metals the vacancy's energy was 0.3 eV from the measured one on average and up to 1.1 eV off, and O's in twelve oxides 0.8 eV and up to 1.9; no alloy or metallic compound was checked, and of magnetic compounds only two oxides, whose O vacancies were 0.3 and 0.9 eV too high."}, "notes": ["It is in a ferromagnetic supercell of 96 atoms that repeats every 11.1 Å.", "In the compound the chemical potential of O is at most its element's, and wherever it is lower, the vacancy costs less by as much.", "An element's sites are numbered in the order in which the structure lists them.", "The remaining notes are on the crystal's structure and ground state.", "Without a U, r²SCAN can turn an insulating oxide or halide with moments into a metal.", "r²SCAN can give a metal moments that are too large, or that the real one lacks, and can choose the wrong order."], "caution": "The crystal's structure or ground state is in some doubt; see the notes after the results.", "structure": {"cell": {"a": 19.454, "b": 5.374, "c": 5.548}, "sites": [["Ca", "4a", 0, 0.2338, 0], ["Ca", "8b", 0.1884, 0.2431, 0.1151], ["Ru", "8b", 0.0988, 0.2526, 0.5595], ["O", "4a", 0, 0.338, 0.5803], ["O", "8b", 0.0806, 0.0519, 0.2602], ["O", "8b", 0.1169, 0.4504, 0.8542], ["O", "8b", 0.1987, 0.1794, 0.5382]], "relaxed_in": "r²SCAN", "starting_structure": "a calculated one from the Materials Project"}, "values": {"formation_energy_with_its_atom_put_in_its_element_eV": 3.94, "the_same_with_no_atom_moved_eV": 4.41, "element_as": "O₂ molecules", "change_of_net_moment_muB": 0.0}, "ground_state": {"method": "r²SCAN", "program": "dft", "energy_above_hull_meV_per_atom": 8, "magnetic_order": "ferromagnetic", "kind_of_order_is_decided_in_this_method": false}, "notes_on_the_results": {"notes": ["Of the sites that DFT relaxed, the cheapest is O3.", "Relaxing moves the nearest atoms: 2 Ru by 0.25 Å inwards on average; 1 Ca by 0.07 Å inwards. The only distance that shortens by 0.4 Å or more, to under 3.6 Å, is Ru–Ru, from 3.84 to 3.32 Å.", "A learned potential (PET-OMat) gave DFT its first guesses, and found no other low minimum by pushing the atoms around this vacancy. From the undistorted crystal, DFT reached the same energy. Also relaxed: O2, 0.21 eV higher (its largest move is Ru's 0.20 Å); O1, 0.24 eV higher (its largest move is Ru's 0.23 Å and its shortest new contact is Ru–Ru at 3.39 Å); O4, 0.40 eV higher (its largest move is Ca's 0.26 Å). That comparison is only on the relaxation's coarser k-points.", "The remaining notes are on the crystal's structure and ground state.", "Learned potentials relaxed some other structures of this formula and put them higher, and DFT didn't calculate them, so one may still be lower.", "The magnetic order is undecided, since the lowest states are too close to rank with confidence.", "The ground state leaves out spin–orbit coupling, which is strong on Ru, and can change or remove the moments, and with them the order and any gap."]}, "run_times": {"this_property": ["The learned potential PET-OMat, relaxations of a supercell with a vacancy (95 atoms, 4 defect positions): 80 s on 16 vCPUs (AMD EPYC).", "r²SCAN relaxation in a fixed cell, 6 runs (16 k-points, spin-polarised): from 2.7 min (96 atoms, 5 steps) to 7.5 min (95 atoms, 11 steps) on 16 vCPUs (AMD EPYC), summing to 25 min.", "r²SCAN single point, 2 runs (24 atoms, spin-polarised): 66 s (64 k-points) and 9.6 min (540 k-points) on 4 vCPUs.", "r²SCAN single point, 2 runs (95 atoms, 16 k-points, spin-polarised): 7 s each on one H100 GPU.", "r²SCAN single point, 2 runs (95 atoms, 16 k-points, spin-polarised): 1.8 to 2.9 min each on 16 vCPUs (AMD EPYC).", "r²SCAN single point (95 atoms, 135 k-points, spin-polarised): 10 min on 32 vCPUs (AMD EPYC).", "Together these used 14 vCPU-hours and 13 s of an H100.", "Its runs, timed or not, include those on the perfect crystal, but not any shared ones behind its element's energy."]}}